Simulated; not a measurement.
{"property": "adsorption energy", "adsorbate": "SiHCl3", "adsorbate_name": "trichlorosilane", "adsorbate_formula": "HCl3Si", "surface": "bare θ-TaN(0001), ending in Ta", "series": ["Adsorption of the chlorosilanes on bare θ-TaN(0001), ending in Ta, changing the number of Cl"], "definition": "The energy of the slab with one adsorbate, less those of the relaxed clean slab and the free adsorbate, so that a negative one means binding. It has no zero-point, thermal or spin–orbit term.", "method": "Plane-wave PAW DFT, with a dipole correction and Gaussian smearing of 0.2 eV, extrapolated to none. r²SCAN+rVV10 relaxed the slabs at a cutoff of 570 eV with a shifted 2×2 mesh, and their energies are single points with a shifted 3×3 mesh. rev-vdW-DF2 and vdW-DF2 each relaxed the lowest structure and its references again, with no search of its own (so a looser form may be lower in it) and with the slab scaled to its own lattice, at 510 eV (570 for vdW-DF2). The free adsorbate is in a box, at Γ with 0.01 eV of smearing. The DFT code's cutoffs are the middle of a smooth edge, and its single points have its search for lower electronic states. The slab's runs have no spin.", "slab": "The slab was cut from the bulk crystal, with 7 atomic layers, and Ta outermost on both sides. The lowest 3 are held at the bulk's places. Its cell has 48 Ta and 36 N, and one adsorbate on one side, which is 1.12 per nm².", "search": "The learned potential PET-MAD with D3 and another learned potential proposed poses from 208 starts and 48 further moves. DFT took a few steps in 7 trials, and went on to relax 5. The search was for the whole molecule, and didn't look for its reactions, whose products may lie much lower. Starts were put in contact, so a barrier may lie between the gas and a structure here.", "known_errors": "Against 5 measured energies of small molecules on RuO₂, IrO₂ and TiN, r²SCAN+rVV10 failed our check. It missed them by 0.47 eV on average (41% of their mean), mostly binding too strongly. The other methods' errors in the energies were 31% in rev-vdW-DF2, 17% in vdW-DF2 and 36% in RPBE. None of those adsorbates had Cl or Si. Against the RPA on its own structures, on Cu, Ru, Mo and TiN, r²SCAN+rVV10 bound molecules more strongly by 0.42 eV on average (44%, in 38 cases), and atoms and radicals by 0.45 eV (12%, in 17). rev-vdW-DF2 did so by 21% and 13%. In 70 random cases, two searches that were at least as thorough as this one differed by over 0.05 eV in five (by up to 1.2 eV, or about 50%), and in a sixth only one of them found a minimum with the molecule whole. So a lower structure is missed in a few per cent or more. In 25 cases, 1.3 to 2 times the area moved the energy by 0.02 eV on average (1%), and 0.19 at most. On ten metallic faces two more held layers moved CO's and O's energies by 0.06 eV on average (2%), and by 0.13 at most.", "notes": ["θ-TaN has the structure of WC, and isn't the usual hexagonal phase, ε. Barrier films are mostly cubic or amorphous.", "The energies here count from a higher, metastable form."], "adsorption_energy_eV": {"r²SCAN+rVV10": -0.74, "rev-vdW-DF2": -0.55, "vdW-DF2": -0.33}, "agreement": "The 3 functionals agree on the sign. They span 0.41 eV, or 55% of r²SCAN+rVV10's value.", "lower_product_from_another_start": {"about": "So in r²SCAN+rVV10 the whole adsorbate is at best metastable. The barrier to this wasn't calculated and may be high, and other products may lie lower.", "binding": "It is split into SiH (bonded to the surface's Ta) and 3 × Cl (bonded to the surface's Ta). Within the adsorbate 3 Si–Cl bonds opened.", "energy_from_the_same_zero_eV": {"r²SCAN+rVV10": -7.56, "rev-vdW-DF2": -6.78, "vdW-DF2": -5.78}}, "log10_of_the_desorption_rate_per_s": {"about": "Only an estimate, which takes the binding energy for the barrier. Its prefactor of 1e16 per second is assumed, and could be off by two or three powers of ten. Each 0.1 eV of error in the energy is about another, and r²SCAN+rVV10 mostly binds too strongly, so the true rate is probably higher, and may lie outside the range. A reaction may come first.", "150 °C": {"r²SCAN+rVV10": 7, "range_over_the_functionals": [7, 12]}, "300 °C": {"r²SCAN+rVV10": 9, "range_over_the_functionals": [9, 13]}}, "in_r²SCAN+rVV10": {"geometry": {"about": "A bond here is a distance within 0.4 Å of the sum of two covalent radii, or 0.3 Å with H.", "binding": "3 of its Cl are each bonded to 1 Ta of the surface.", "bonds_to_the_surface": {"adsorbate Cl (which had bonds to 1 Si) to surface Ta (which had 3 N among its neighbours)": {"ang": [2.74, 2.75, 2.75], "bond_index_ICOBI": [0.27, 0.26, 0.26]}}, "height_of_its_lowest_Cl_over_the_outermost_Ta_ang": 2.77, "its_most_changed_bonds_free_and_adsorbed_ang": {"Si–Cl": [[2.03, 2.049], [2.03, 2.046], [2.03, 2.046]], "Si–H": [[1.466, 1.472]]}, "largest_move_in_the_slab_but_for_H_ang": {"Ta": 0.06}, "shortest_distance_to_its_periodic_images_ang": 7.44}, "parts_of_the_energy_eV": {"straining_the_slab": 0.11, "straining_the_adsorbate": 0.01, "joining_the_two_in_those_shapes": -0.86}, "rVV10's_term_within_the_whole_eV": -0.52, "bader_charges_e": {"net_on_the_adsorbate's_atoms": -0.2, "at_its_closest_bonds_before_and_after": {"adsorbate Cl (which had bonds to 1 Si)": [-0.77, -0.82], "surface Ta (which had 3 N among its neighbours)": [0.79, 0.86]}}, "dipole_of_the_free_adsorbate_debye": 0.76, "work_function_clean_and_covered_eV": [5.23, 3.74], "d_band_centre_of_the_clean_site_from_the_fermi_level_eV": {"Ta": 1.42}, "vibrations": {"about": "Harmonic and unscaled. The slab is fixed but for atoms bonded to the adsorbate (unless 6.5 or more times as heavy as their partner), so some modes are partly the slab's. The zero-point change is with all of it fixed. The adsorbed list has only modes with over 12% of their kinetic energy on the adsorbate. Modes against the surface are rough, and those under 100 cm⁻¹ aren't listed.", "free_per_cm": [2303, 805, 803, 595, 593, 489, 250, 173, 173], "adsorbed_per_cm": [2260, 728, 724, 546, 541, 433, 187, 168, 168, 160, 160, 158, 128, 127, 110, 108], "change_of_zero_point_energy_on_adsorption_eV": 0.0}, "other_relaxed_structures": [{"binding": "1 of its Cl is bonded to 3 Ta of the surface; 1 of its Cl is bonded to 1 Ta of the surface.", "closest_bonds": ["adsorbate Cl (which had bonds to 1 Si) to surface Ta (which had 3 N among its neighbours), 2.66 Å", "adsorbate Cl (which had bonds to 1 Si) to surface Ta (which had 3 N among its neighbours), 2.69 Å"], "energy_from_the_same_zero_eV": -0.6}], "structure": {"about": "In Å, from the slab's nearest atom, with z along the outward normal.", "cell_ang": [[10.15, 0.0, 0.0], [-5.075, 8.79, 0.0], [0.0, 0.0, 30.0]], "adsorbate": ["Si 0.85 1.48 3.42", "H 0.85 1.47 4.89", "Cl -0.12 3.15 2.75", "Cl -0.11 -0.20 2.73", "Cl 2.78 1.47 2.75"], "nearest_atoms_of_the_slab": ["Ta 0.00 0.00 0.00", "Ta 0.00 2.98 0.00", "Ta 2.58 1.49 0.00", "Ta -2.54 -1.45 -0.06", "Ta 0.02 -2.93 -0.06", "Ta -2.54 4.42 -0.06", "Ta 5.10 0.01 -0.06", "Ta 0.02 5.90 -0.06", "Ta 5.10 2.96 -0.06", "Ta -2.56 1.49 -0.06"]}}, "as_the_other_functionals_relaxed_it": {"rev-vdW-DF2": {"lattice_longer_by_percent": 0.3, "bond_from_its_Cl_to_Ta_ang": 2.72}, "vdW-DF2": {"lattice_longer_by_percent": 2.7, "binding": "No atom of it is within bonding distance of the surface, and it has no ordinary hydrogen bond.", "distance_from_its_Cl_to_Ta_ang": 3.98}}, "orbital_levels_from_the_vacuum_eV": {"about": "An empty level within 1.2 eV of the vacuum is left out.", "r²SCAN+rVV10": {"free_adsorbate": {"highest_filled": -8.33}}}, "runs_below": "They are those on the slab with its adsorbate, and any that ran out of memory. The references' had like inputs, and are left out with their warnings. The first steps were stopped after six on purpose, which the DFT code can call a failure.", "run_times": ["relaxations with a learned potential, and not DFT (89 atoms): 25 s on one shared H100.", "search for poses with the learned potential PET-MAD-S 1.6.0 and D3 (89 atoms): 811 s on 16 vCPUs (AMD EPYC).", "r²SCAN+rVV10 first steps from several poses in the DFT code, 2 runs (89 atoms): 687 to 1,204 s each on 8 vCPUs (AMD EPYC, Intel Xeon).", "r²SCAN+rVV10 relaxation, 3 runs (89 atoms): 185 to 549 s each on 8 vCPUs (AMD EPYC, Intel Xeon).", "r²SCAN+rVV10 forces at displaced structures, for vibrations, in the DFT code (89 atoms): 6,579 s on 8 vCPUs (Intel Xeon).", "run in the DFT code that needed more memory, 2 runs: 762 to 1,351 s each on 8 vCPUs (AMD EPYC).", "r²SCAN+rVV10 single point (89 atoms): 744 s on 16 vCPUs (AMD EPYC).", "r²SCAN+rVV10 single point, 3 runs (89 atoms): 1,013 to 1,628 s each on 8 vCPUs (Intel Xeon).", "rev-vdW-DF2 relaxation, 2 runs (89 atoms): 542 to 1,037 s each on 8 vCPUs (Intel Xeon).", "rev-vdW-DF2 single point, 2 runs (89 atoms): 158 to 383 s each on 8 vCPUs (AMD EPYC, Intel Xeon).", "vdW-DF2 relaxation, 2 runs (89 atoms): 825 to 1,422 s each on 8 vCPUs (Intel Xeon).", "vdW-DF2 single point, 2 runs (89 atoms): 231 to 263 s each on 8 vCPUs (AMD EPYC, Intel Xeon)."]}